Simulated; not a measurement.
{"formula": "Fe3Al2Si", "space_group": "P-3m1", "property": "plasma frequency and Fermi velocity", "method": {"name": "r²SCAN", "program": "The DFT code and BoltzTraP2 26.3.1", "known_error": "In our tests on 28 metals, its plasma frequencies missed the measured ones by 13% in the median and were mostly too high, most of all in the magnets Fe and FeSn, at 1.7 and 2.6 times the measured."}, "notes": ["BoltzTraP2 interpolated the bands from 2976 irreducible k-points. The sums over the Fermi surface are at 300 K, without spin–orbit coupling, averaged over magnetic domains. The plasma frequency is Drude's, unscreened. All electrons are taken to have one mean free path λ, which isn't calculated. Correlations that make electrons heavier are left out.", "These are the figures of the magnetic order that is given, and can change much with that order.", "The remaining notes are on the crystal's structure and ground state.", "r²SCAN puts the magnetic metals Cr, Fe and Co too low in energy beside many of their compounds, so one that has been made can seem unstable, most of all where that element is among its competing phases.", "r²SCAN can give a metal moments that are too large, or that the real one lacks, and can choose the wrong order."], "caution": "The crystal's structure or ground state is in some doubt; see the notes after the results.", "structure": {"cell": {"a": 3.974, "c": 4.907}, "sites": [["Fe", "1a", 0, 0, 0], ["Fe", "2d", "1/3", "2/3", 0.3474], ["Al", "2d", "1/3", "2/3", 0.8432], ["Si", "1b", 0, 0, 0.5]], "relaxed_in": "r²SCAN", "starting_structure": "a calculated one from the Alexandria database"}, "values": {"plasma_frequency_eV": 3.61, "rms_fermi_velocity_1e5_m_per_s": 3.61, "resistivity_times_mean_free_path_1e-16_ohm_m2": 15.3, "lowest_plasma_frequency_eV": 3.53, "highest_plasma_frequency_eV": 3.77, "resistivity_times_mean_free_path_along_best_axis_1e-16_ohm_m2": 14.1, "resistivity_times_mean_free_path_along_worst_axis_1e-16_ohm_m2": 16.0}, "ground_state": {"method": "r²SCAN", "program": "dft", "energy_above_hull_meV_per_atom": 66, "magnetic_order": "antiferromagnetic", "kind_of_order_is_decided_in_this_method": false}, "notes_on_the_results": {"notes": ["The plasma frequency is 3.53 eV in the ab plane and 3.77 along c, with a root mean square of 3.61.", "The resistivity times λ is 16.0 × 10⁻¹⁶ Ω m² in the ab plane and 14.1 along c, with a harmonic mean of 15.3.", "The remaining notes are on the crystal's structure and ground state.", "The magnetic order is undecided, since the lowest states are too close to rank with confidence.", "In its magnetic order, a distortion strains the crystal by up to 1.7% and shifts atoms by up to 0.05 Å, which is averaged out in the structure that is given."]}, "run_times": {"this_property": ["r²SCAN single point with band energies, 12 runs (12 atoms, 960 k-points, spin-polarised): from 30 s (bands at 320 k-points) to 41 s (bands at 595 k-points) on 16 vCPUs, summing to 7.2 min.", "BoltzTraP2, band interpolation and Boltzmann transport, 4 runs (12 atoms, 16 bands): from 5 s (162 irreducible k-points) to 46 s (2,976 irreducible k-points) on 4 vCPUs (AMD EPYC), summing to 66 s.", "Together these used 2.0 vCPU-hours."]}}